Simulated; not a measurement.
{"formula": "La2Ag2Sn3", "space_group": "Cmcm", "property": "orbital make-up of the electronic states", "method": {"name": "r²SCAN, with Löwdin's projections of the states", "program": "our DFT code", "known_error": "In our tests on 61 crystals, our DFT code and VASP agreed within 0.05 eV on a centre and 1 point on a share nine times in ten, but another choice of orbitals often changes a share by 10 to 60% of itself, and typically moves a centre by 0.1 eV, or by 0.3 for an early metal's d and 0.7 for a metal's p."}, "notes": ["Our DFT code projects the states on free atoms' orbitals, made orthogonal by Löwdin's method, and our own script averages over energy, so counts and shares are approximate.", "A shell's centre is the mean energy of the middle 80% of its filled states, over all its element's atoms, and its marks are the means around their 10% and 90% points. Its count includes its share of the bonds, so a formally empty shell has one too.", "Energies are from the Fermi level, and states are counted down to −12 eV, or −17 for La 5d, Sn 5s and Sn 5p. A shell may have gaps between its marks, so its centre is a mean and needn't be a level. Weight in a distant band can pull a mark far out, and the centre too.", "Densities of states are of both spins, and are converged to about 5%, except beside narrow peaks and in dips. Those at the Fermi level are averaged over about 0.1 eV, so beside a steep edge they take in its tail.", "The rest of the states lies in shells that aren't named, such as most elements' outer s, or in no orbital, as between the atoms. Most metals' empty p shells aren't projected on, so their neighbours' counts and shares take in part of that weight.", "The d shell of La is wide enough to take in part of the neighbours' states, so its weight in the filled states and at the Fermi level can be too high.", "The f shell of La is empty in the free atom, so its count is mixed in from other states, and its weight in the filled states and at the Fermi level depends much on the projection.", "These states are calculated without spin–orbit coupling, which would split Sn 5p."], "values": {"filled_shells": {"La 5d": {"electrons_per_atom": 2.2, "centre_eV": -2.26, "lower_mark_eV": -6.9, "upper_mark_eV": -0.6}, "La 4f": {"electrons_per_atom": 0.1, "centre_eV": -1.7, "lower_mark_eV": -5.2, "upper_mark_eV": -0.3}, "Ag 4d": {"electrons_per_atom": 9.8, "centre_eV": -5.3, "lower_mark_eV": -6.0, "upper_mark_eV": -4.4}, "Sn 5s": {"electrons_per_atom": 1.4, "centre_eV": -7.78, "lower_mark_eV": -9.5, "upper_mark_eV": -3.5}, "Sn 5p": {"electrons_per_atom": 3.0, "centre_eV": -2.65, "lower_mark_eV": -6.0, "upper_mark_eV": -1.0}}, "states_at_the_fermi_level_per_eV_per_atom": 0.26, "mean_states_per_eV_per_atom_in_ranges_from_the_fermi_level": {"−1.5 to 0 eV": 0.48, "−0.3 to 0 eV": 0.18, "0 to 0.3 eV": 0.29, "0 to 1.5 eV": 0.7}, "shares_at_the_fermi_level_percent": {"La 5d": 45, "Sn 5p": 31, "La 4f": 10, "Ag 4d": 4, "Sn 5s": 3, "the rest": 7}, "states_at_the_fermi_level_per_eV_per_atom_of_its_element": {"La 5d": 0.41, "La 4f": 0.089, "Ag 4d": 0.035, "Sn 5s": 0.017, "Sn 5p": 0.19}}, "structure": {"cell": {"a": 4.799, "b": 20.461, "c": 7.526}, "sites": [["La", "4c", 0, 0.0496, 0.25], ["La", "4c", 0, 0.8415, 0.25], ["Ag", "8f", 0, 0.3056, 0.5573], ["Sn", "4c", 0, 0.2201, 0.25], ["Sn", "8f", 0, 0.4344, 0.0594]], "relaxed_in": "r²SCAN", "starting_structure": "a calculated one from the Alexandria database"}, "ground_state": {"method": "r²SCAN", "program": "our DFT code", "energy_above_hull_meV_per_atom": 9, "magnetic_order": "none"}, "notes_on_the_results": {"notes": ["Within 1.5 eV of the Fermi level the density of states, per eV and atom and averaged over about 0.1 eV, is highest (2.41) at the upper end of that range. Within 1.5 eV of the Fermi level it is lowest (0.16) at −0.20 eV."]}, "run_times": {"this_property": ["Our DFT code, r²SCAN single point with density of states (14 atoms, 320 k-points, 1,764-point k-mesh for the density of states): 82 s on 16 vCPUs (AMD EPYC)."]}}